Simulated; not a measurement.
{"formula": "Sr2CoScAsO3", "space_group": "P4/nmm", "property": "plasma frequency and Fermi velocity", "method": {"name": "r²SCAN", "program": "The DFT code and BoltzTraP2 26.3.1", "known_error": "In our tests on 28 metals, its plasma frequencies missed the measured ones by 13% in the median and were mostly too high, most of all in the magnets Fe and FeSn, at 1.7 and 2.6 times the measured."}, "notes": ["BoltzTraP2 interpolated the bands from 1356 irreducible k-points. The sums over the Fermi surface are at 300 K, without spin–orbit coupling. The plasma frequency is Drude's, unscreened. All electrons are taken to have one mean free path λ, which isn't calculated. Correlations that make electrons heavier are left out.", "These are the figures of the magnetic order that is given, and can change much with that order.", "The remaining notes are on the crystal's structure and ground state.", "Without a U, r²SCAN can turn an insulating oxide or halide with moments into a metal.", "r²SCAN can give a metal moments that are too large, or that the real one lacks, and can choose the wrong order."], "caution": "Some of these results are doubtful; see the notes after them.", "values": {"plasma_frequency_eV": 2.38, "rms_fermi_velocity_1e5_m_per_s": 5.24, "resistivity_times_mean_free_path_1e-16_ohm_m2": 45.7, "lowest_plasma_frequency_eV": 0.01, "highest_plasma_frequency_eV": 2.91, "resistivity_times_mean_free_path_along_best_axis_1e-16_ohm_m2": 30.5, "resistivity_times_mean_free_path_along_worst_axis_1e-16_ohm_m2": null, "spin_polarisation_of_current_percent": 45}, "structure": {"origin_choice": 2, "cell": {"a": 4.047, "c": 15.478}, "sites": [["Sr", "2c", 0.25, 0.25, 0.1821], ["Sr", "2c", 0.25, 0.25, 0.4124], ["Co", "2a", 0.75, 0.25, 0], ["Sc", "2c", 0.25, 0.25, 0.6957], ["As", "2c", 0.25, 0.25, 0.9258], ["O", "2c", 0.25, 0.25, 0.5679], ["O", "4f", 0.75, 0.25, 0.2827]], "relaxed_in": "r²SCAN", "starting_structure": "a calculated one from the Open Quantum Materials Database"}, "ground_state": {"method": "r²SCAN", "program": "dft", "energy_above_hull_meV_per_atom": 0, "magnetic_order": "ferromagnetic", "kind_of_order_is_decided_in_this_method": false}, "notes_on_the_results": {"notes": ["The plasma frequency is 2.91 eV in the ab plane and 0.01 along c, with a root mean square of 2.38.", "The resistivity times λ is 30.5 × 10⁻¹⁶ Ω m² in the ab plane and over 100000 along c, with a harmonic mean of 45.7. A product of over 999 isn't given as a value, since it is only rough, and the k-mesh's noise can make it far too low.", "The mean plasma frequency is 2.02 eV for the majority spin and 1.25 eV for the minority spin, which add in squares. In these sums the two spins have 0.08 and 0.04 states per eV and atom, with root-mean-square velocities of 5.43 and 4.81 × 10⁵ m/s. With one relaxation time, the current's spin polarisation is 45%, in favour of the majority spin.", "A plasma frequency under 0.2 eV may be mostly the k-mesh's noise.", "The remaining notes are on the crystal's structure and ground state.", "The magnetic order is undecided, since the lowest states are too close to rank with confidence."]}, "run_times": {"this_property": ["r²SCAN single point with band energies, 11 runs (16 atoms, 392 k-points, spin-polarised): from 21 s (bands at 44 k-points) to 79 s (bands at 452 k-points) on 16 vCPUs (AMD EPYC), summing to 9.5 min.", "BoltzTraP2, band interpolation and Boltzmann transport, 5 runs (16 atoms, 9 bands): from 3 s (44 irreducible k-points) to 22 s (1,356 irreducible k-points) on 4 vCPUs (AMD EPYC), summing to 37 s.", "Together these used 2.6 vCPU-hours."]}}